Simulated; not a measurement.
{"formula": "PbCu(SO4)(OH)2", "space_group": "P2_1/m", "property": "magnetic ordering temperature, exchange couplings and magnons", "method": {"name": "r²SCAN+U+rVV10 (U = 3 eV on Cu) fit to collinear orders' energies, with a classical Monte Carlo", "program": "The DFT code and UppASD 6.0.2", "known_error": "Our tests had too few crystals with such spins to give its error."}, "notes": ["These values belong to the calculated collinear order, which may well not be the real one, and another order would have others.", "The couplings are from the energies of collinear orders, with the relaxed crystal held. 16 runs were made, in cells of up to 44 atoms. The k-meshes have 20 to 40 points.", "Without a U, this fit gave KCuF₃ five times its measured temperature, so with spins on Cu its temperatures may be far too high.", "The model leaves out anisotropy, which can hold a collinear order against a small gain.", "The Curie–Weiss temperature is much rougher than an ordering temperature, and can have the wrong sign where couplings compete.", "A coupling's neighbours are the number of such pairs that an atom of its first site has, on average.", "With the same couplings, quantum spins S would have mean-field and Curie–Weiss temperatures (S + 1)/S times as large as these classical ones.", "With a U the couplings and magnons may still be too strong. Classical spins order too low, which can hide that in the temperature.", "The values leave out spin–orbit coupling.", "The remaining notes are on the crystal's structure and ground state.", "In our tests on ten oxides and oxychlorides of divalent Cu, the gap in r²SCAN with a U missed measured ones by 0.4 eV on average, and was from 1.0 too narrow to 0.4 too wide.", "r²SCAN+U+rVV10 can choose the wrong magnetic order, or give one to a crystal that really has none.", "Where Cu is beyond divalent, the gap and the moments can be false: r²SCAN with a U gave both to LaCuO₃, whose films are paramagnetic metals (Wang et al., arXiv:2504.07369, 2025)."], "caution": "Some of these results are doubtful; see the notes after them.", "values": {"curie_temperature_K": null, "mean_field_temperature_K": null, "curie_weiss_temperature_K": 25, "model_keeps_the_order": false, "magnon_bandwidth_meV": null, "mean_spins_with_what_they_induce_μB": {"Cu": 1.0}, "chief_couplings": [{"pair": "Cu–Cu", "distance_Å": 2.8, "neighbours": 2, "J_meV": 5.42}, {"pair": "Cu–Cu", "distance_Å": 4.64, "neighbours": 2, "J_meV": -0.36}, {"pair": "Cu–Cu", "distance_Å": 5.42, "neighbours": 4, "J_meV": 0.1}, {"pair": "Cu–Cu", "distance_Å": 5.6, "neighbours": 2, "J_meV": -1.96}, {"pair": "Cu–Cu", "distance_Å": 7.27, "neighbours": 2, "J_meV": -0.06}]}, "structure": {"cell": {"a": 4.636, "b": 5.602, "c": 9.773, "beta": 105.42}, "sites": [["Pb", "2e", 0.0116, 0.25, 0.3429], ["Cu", "2a", 0, 0, 0], ["H", "2e", 0.2462, 0.25, 0.8632], ["H", "2e", 0.6024, 0.25, 0.0546], ["S", "2e", 0.544, 0.25, 0.6686], ["O", "2e", 0.2218, 0.25, 0.6669], ["O", "2e", 0.2549, 0.25, 0.9639], ["O", "2e", 0.576, 0.25, 0.523], ["O", "2e", 0.8251, 0.25, 0.0947], ["O", "4f", 0.3151, 0.5329, 0.2526]], "relaxed_in": "r²SCAN+U+rVV10 (U = 3 eV on Cu)", "starting_structure": "a measured one from the Crystallography Open Database"}, "measured": ["The measured magnetic order is antiferromagnetic, a spin spiral, by neutron diffraction, at low temperature (quoted by Mack et al., Scientific Reports, 2017).", "The measured Néel temperature is 2.75 K, from the magnetic susceptibility, on a natural single crystal (Wolter et al., arXiv:1110.4729, 2011).", "The measured Weiss temperature is 27 K, from the ²⁰⁷Pb NMR shift, on a natural single crystal (Wolter et al., arXiv:1110.4729, 2011).", "A real order can be non-collinear, or repeat over a longer distance than any of the few arrangements that are calculated.", "A measured Weiss temperature is the intercept of a fit, and depends on the range that is fitted and on the crystal field as well as on the exchange."], "ground_state": {"method": "r²SCAN+U+rVV10", "program": "dft", "energy_above_hull_meV_per_atom": 0, "magnetic_order": "ferromagnetic", "kind_of_order_is_decided_in_this_method": false}, "notes_on_the_results": {"notes": ["They are fitted to E = −Σ J e·e over pairs of unit vectors, so a positive J favours parallel spins. There are 6 couplings, out to 9.6 Å, which take in those of longer bonds. Of the couplings, 1 is too small to tell from none, and taken as none. The fit has no separate term for one bond within that reach. The fit misses the energies by 0.00 meV per spin, where those energies span 12 meV per spin. One of the orders lies 0.43 meV per spin below the calculated order.", "All of one atom's couplings add up to: Cu +6.49 meV.", "Cooled in UppASD, the model ends in a spiral or canted state, 0.80 meV per spin below this order. That gain is 19.9% of the cooled state's energy. In that state the Cu–Cu pairs at 2.80 Å that are parallel in this order have a mean cosine of +0.71, and the Cu–Cu pairs at 5.60 Å that are parallel in this order have a mean cosine of 0.00.", "In a classical Monte Carlo (UppASD) the cooled state orders at 4.1 K, against 31 K in mean field. Since that state isn't the collinear order that was calculated, neither of its temperatures is given as a value. In one direction its order has next to no stiffness, since its layers or chains are hardly coupled or since couplings cancel, and a lone layer or chain of such spins never quite orders. So the Monte Carlo's figure is only an estimate: the temperature at which the order spreads across the finite sample that was simulated, or across one of its layers. Whether and where the real crystal orders would depend on its anisotropy and on quantum fluctuations, which are left out.", "The remaining notes are on the crystal's structure and ground state.", "The magnetic order is undecided, since the lowest states are too close to rank with confidence.", "The gap depends on the order: in r²SCAN+U+rVV10 and on the same k-points, another state, with opposed spins and no net moment, has a gap that is 0.18 eV wider."]}, "run_times": {"this_property": ["r²SCAN+U+rVV10 single point, 16 runs (spin-polarised): from 12 s (22 atoms, 40 k-points) to 28 s (44 atoms, 24 k-points) on 16 vCPUs (AMD EPYC), summing to 5.0 min.", "UppASD, classical Heisenberg Monte Carlo temperature scan with the model's ground state (2 spins and 12 couplings per cell, supercells of some thousands of spins): 52 s on 16 vCPUs (AMD EPYC).", "Together these used 94 vCPU-minutes."]}}